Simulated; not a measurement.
{"material": "amorphous As₂₈Ge₂₆Se₂₈Te₁₈", "nominal_atomic_percent": {"As": 28.0, "Ge": 26.0, "Se": 28.0, "Te": 18.0}, "how_its_cells_were_made": "A learned potential (a NEP) cooled 6 melts of about 100 atoms (starting temperature 1200 K) at 0.7 K/ps, under 0.3 GPa, and another, PET-MAD, annealed them. VASP, in r²SCAN+rVV10 without spin, then relaxed each glass's atoms and volume at 0 K. The melts were cooled under a load, which was chosen to bring six trial glasses near their measured densities. So fast a quench leaves more disorder than a real glass has, and the composition may really crystallise or unmix.", "cell": "Number 6 of 6. One cell's values scatter about the glass's.", "atoms_in_the_cell": {"As": 28, "Ge": 26, "Se": 28, "Te": 18}, "structure": {"method": "A learned potential's quench, last relaxed in r²SCAN+rVV10 by our DFT code.", "cubic_cell_side_angstrom": 14.298, "positions_angstrom": {"As": [[6.54, 11.77, 11.45], [12.07, 9.78, 2.74], [3.76, 5.73, 6.64], [10.5, 4.22, 13.34], [7.07, 9.24, 4.98], [3.61, 12.78, 12.19], [13.11, 11.54, 4.22], [0.82, 2.87, 14.19], [3.97, 9.94, 6.28], [8.24, 8.2, 3.1], [11.33, 6.6, 5.16], [1.58, 0.55, 0.26], [10.89, 6.51, 8.58], [9.19, 5.62, 6.01], [3.45, 5.03, 12.87], [12.87, 2.88, 0.97], [10.42, 2.0, 12.28], [4.46, 3.49, 0.35], [12.78, 0.11, 10.24], [5.17, 13.55, 10.42], [6.42, 2.47, 4.33], [2.66, 11.03, 10.73], [9.36, 8.47, 8.63], [0.39, 0.92, 8.85], [7.94, 7.6, 6.78], [5.38, 0.14, 1.29], [3.92, 1.17, 13.88], [0.85, 4.78, 9.39]], "Ge": [[0.23, 6.6, 7.74], [8.34, 5.8, 3.72], [4.87, 11.94, 1.54], [10.46, 8.11, 12.14], [12.83, 6.54, 1.41], [8.05, 13.0, 13.83], [9.36, 0.62, 5.95], [4.17, 11.72, 4.51], [5.7, 2.46, 6.7], [0.52, 10.39, 7.84], [8.64, 0.9, 9.69], [10.41, 8.67, 4.24], [11.69, 11.62, 6.25], [4.45, 1.07, 3.48], [2.39, 3.62, 1.62], [11.42, 11.28, 13.58], [6.49, 4.12, 8.4], [11.31, 13.34, 1.86], [2.03, 6.48, 0.0], [12.41, 7.83, 7.1], [1.57, 14.18, 12.16], [10.21, 2.21, 3.34], [6.4, 6.59, 8.39], [4.38, 8.93, 13.07], [3.07, 4.14, 8.39], [9.52, 4.7, 1.67]], "Se": [[1.66, 6.4, 5.81], [3.38, 2.06, 7.19], [5.2, 6.68, 12.69], [10.34, 2.74, 5.78], [3.79, 13.93, 5.31], [8.98, 0.02, 3.73], [9.75, 10.36, 5.89], [11.83, 6.5, 10.79], [5.87, 10.13, 0.3], [12.42, 9.55, 12.35], [1.04, 8.47, 9.13], [7.29, 5.03, 0.75], [12.82, 4.54, 2.73], [2.2, 5.91, 2.29], [4.81, 3.88, 10.06], [2.36, 2.24, 3.53], [4.15, 7.38, 8.38], [2.8, 11.37, 2.55], [6.34, 11.82, 3.45], [1.84, 1.68, 10.61], [13.84, 8.11, 2.91], [13.05, 12.66, 0.27], [12.64, 11.17, 8.4], [14.15, 12.75, 11.31], [2.17, 8.81, 13.92], [12.78, 1.84, 11.93], [4.92, 8.33, 4.67], [11.11, 13.77, 7.11]], "Te": [[8.04, 4.45, 12.65], [2.41, 12.13, 8.37], [7.73, 7.45, 10.47], [8.68, 11.43, 9.96], [5.99, 10.82, 7.65], [5.82, 4.93, 3.73], [8.83, 3.56, 9.29], [7.11, 0.27, 7.41], [12.8, 1.11, 2.94], [9.67, 0.82, 0.34], [13.58, 3.2, 8.05], [5.01, 9.76, 10.47], [10.43, 7.23, 0.7], [9.38, 10.85, 0.78], [10.05, 12.91, 11.9], [6.71, 0.99, 11.65], [0.81, 10.2, 5.25], [13.92, 5.98, 13.44]]}}, "density": {"method": "The volume that VASP's r²SCAN+rVV10 gave after the learned potential's quench.", "known_error": "It was about 4% under the measured density in 32 chalcogenide glasses and films.", "g_per_cm3": 4.83}, "thermal_conductivity": {"method": "Calculated by the harmonic theory of Allen and Feldman, in r²SCAN+rVV10 without spin, by our plane-wave PAW DFT code. That relaxed the cell's atoms again at its volume, to 0.003 eV/Å, and found its force constants by perturbation theory, at 300 eV and Γ. They were interpolated to 4×4×4 wavevectors. The long-ranged forces of the Born charges are left out in this cell, and the levels there are smeared by 0.05 eV. A mode's diffusivity sums its couplings to the others by the heat flux, and we gave that sum's delta function a Gaussian's standard deviation of 0.4 meV, which is four spacings of the lower half of the modes. The modes have Bose–Einstein statistics, and the structure is frozen at every temperature. Anharmonicity, the long free paths of sound waves, any electrons' heat and a film's interfaces are left out.", "known_error": "It usually reads low, and it failed its check on changes. For about 35 chalcogenide glasses and films at room temperature, it gave a median of about 0.75 of the measured value, and 0.6 to 1.15 for eight in ten. Most bulk selenides read about 0.7, as did Ge₂Sb₂Te₅, the best-measured film, while one laboratory's films and two Te-rich glasses mostly read high. It followed the changes among bulk Ge–Ga–Se glasses, but among like tellurides it did worse than assuming none. Other temperatures are unchecked, and many such glasses soften or crystallise below 600 K.", "at_300_k_w_per_m_k": 0.146, "along_x_y_and_z_at_300_k_w_per_m_k": [0.14, 0.172, 0.126], "by_temperature_w_per_m_k": {"100 K": 0.133, "150 K": 0.14, "200 K": 0.144, "250 K": 0.145, "300 K": 0.146, "400 K": 0.147, "500 K": 0.147, "600 K": 0.148}, "notes_on_the_results": {"cautions": ["Its response to a field was very uneven, or off by over 10% by the program's estimate, so it was run again without the field."]}}, "run_times": ["r²SCAN+rVV10 relaxation, perturbation theory with a field and Allen–Feldman sums in our DFT code (100 atoms): 958 s on 16 vCPUs (AMD EPYC).", "r²SCAN+rVV10 relaxation, perturbation theory and Allen–Feldman sums in our DFT code (100 atoms): 896 s on 16 vCPUs (AMD EPYC)."]}